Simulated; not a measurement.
{"formula": "Ba2ZnGa4Si3", "space_group": "P-4m2", "property": "electric field gradients and quadrupole couplings", "method": {"name": "r²SCAN", "program": "dft", "known_error": "In our tests on 74 crystals, 83 quadrupole couplings of various elements lay typically 10% from the measured ones, and within 25% four times in five, though small ones can be far off."}, "notes": ["The gradients are for atoms at rest. Vzz is the tensor's principal value of largest size. A coupling is the size of eQVzz/h, for the isotope's tabulated quadrupole moment Q (Stone, IAEA, INDC(NDS)-0833, 2021). A site's number counts its element's sites in the structure's order."], "caution": "Some of these results are doubtful; see the notes after them.", "values": {"sites": {"Ba": {"Vzz_1e21_V_per_m2": 2.29, "asymmetry": 0.86, "isotope": "137Ba", "quadrupole_coupling_size_MHz": 13.1, "highest_NQR_line_MHz": 7.31}, "Zn": {"Vzz_1e21_V_per_m2": -3.77, "asymmetry": 0.0, "isotope": "67Zn", "quadrupole_coupling_size_MHz": 11.1, "highest_NQR_line_MHz": 3.34}, "Ga1": {"Vzz_1e21_V_per_m2": -3.2, "asymmetry": 0.0, "Vzz_axis": "along c", "isotope": "69Ga", "quadrupole_coupling_size_MHz": 13.2, "highest_NQR_line_MHz": 6.61}, "Ga2": {"Vzz_1e21_V_per_m2": -3.13, "asymmetry": 0.0, "Vzz_axis": "along c", "isotope": "69Ga", "quadrupole_coupling_size_MHz": 12.9, "highest_NQR_line_MHz": 6.47}, "Ga3": {"Vzz_1e21_V_per_m2": -4.65, "asymmetry": 0.49, "Vzz_axis": "at right angles to c", "isotope": "69Ga", "quadrupole_coupling_size_MHz": 19.2, "highest_NQR_line_MHz": 9.99}, "Si1": {"Vzz_1e21_V_per_m2": -4.7, "asymmetry": 0.0}, "Si2": {"Vzz_1e21_V_per_m2": -0.27, "asymmetry": 0.38}}}, "structure": {"cell": {"a": 4.624, "c": 10.093}, "sites": [["Ba", "2g", 0, 0.5, 0.2462], ["Zn", "1a", 0, 0, 0], ["Ga", "1c", 0.5, 0.5, 0.5], ["Ga", "1d", 0, 0, 0.5], ["Ga", "2g", 0, 0.5, 0.8756], ["Si", "1b", 0.5, 0.5, 0], ["Si", "2g", 0, 0.5, 0.6212]], "relaxed_in": "r²SCAN", "starting_structure": "a calculated one from the Alexandria database"}, "ground_state": {"method": "r²SCAN", "program": "dft", "energy_above_hull_meV_per_atom": 81, "magnetic_order": "none"}, "notes_on_the_results": {"notes": ["By Löwdin's projections, Ga1's p orbital along the axis of Vzz holds 0.72 electrons, and the two across it 0.61 each on average; Ga2's p orbital along the axis of Vzz holds 0.71 electrons, and the two across it 0.61 each on average; Ga3's p orbital along the axis of Vzz holds 1.00 electrons, and the two across it 0.71 each on average. These counts move charge from anions to cations, so they compare only between sites with like neighbours, and to about 0.03 electron. In our tests such counts followed large changes of a gradient, but not always those of about 10%.", "At Ba, Zn, Si1 and Si2, a coarser mesh of k-points may change the gradient by up to a quarter, or by 0.04 × 10²¹ V/m² where it is small.", "Where the asymmetry is near 1, Vzz's sign and axis say little."]}, "run_times": {"this_property": ["r²SCAN single point with electric field gradients, 2 runs (10 atoms): 18 s (1,800 k-points) and 21 s (968 k-points) on 16 vCPUs.", "r²SCAN single point (10 atoms, 432 k-points): 65 s on 4 vCPUs (Intel Xeon).", "Together these used 15 vCPU-minutes."]}}